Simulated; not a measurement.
{"formula": "CaC2O4", "space_group": "Pmna", "property": "Seebeck coefficient against doping and temperature", "of": {"carriers": "electrons"}, "method": {"name": "Boltzmann equation at a constant relaxation time, on r²SCAN's bands with spin–orbit coupling", "program": "The DFT code and BoltzTraP2 26.3.1", "known_error": "In our only tests with gaps over 1 eV in r²SCAN, on three oxides and TiCoSb, whose gaps reach 2.2 eV, it fell short of all 14 measured coefficients, typically by a third. Our checks add no k-points between the lines that a note describes, so a value can occasionally be off by several times what they show, above all where many bands cross near an edge, as in a supercell."}, "notes": ["Each mass is that of one parabolic band with as many electrons and the same conductivity or Seebeck coefficient.", "The values without an axis are for grains of all orientations side by side.", "While one sign of carrier conducts, the coefficient depends on how the relaxation time changes with energy, and not on its length. The second set of values has scattering in proportion to the density of states, which in doped crystals missed measurements by more, nearly always falling short, and sometimes had the wrong sign.", "The highest power factor is sought among the dopings of 10¹⁷ to 10²¹ per cm³ that give the coefficient the carriers' own sign, and leave the Fermi level within 0.5 eV of the gap.", "Doping only moves the Fermi level in the static crystal's bands, which is crude at 10²¹ per cm³. Phonon drag and polarons are left out, and whether the crystal can be so doped or so heated isn't calculated.", "The remaining notes are on the crystal's structure and ground state.", "The gap in r²SCAN is typically 20 to 30% too narrow, by our tests."], "caution": "The crystal's structure or ground state is in some doubt; see the notes after the results.", "structure": {"cell": {"a": 7.375, "b": 6.198, "c": 9.56}, "sites": [["Ca", "4h", 0, 0.0911, 0.1797], ["C", "4e", 0.3943, 0, 0], ["C", "4h", 0, 0.4335, 0.9307], ["O", "4h", 0, 0.2311, 0.9459], ["O", "4h", 0, 0.4667, 0.182], ["O", "8i", 0.1815, 0.0502, 0.3872]], "relaxed_in": "r²SCAN", "starting_structure": "a calculated one from the Materials Project"}, "values": {"net_doping_per_cm3": [1e+18, 1e+19, 1e+20, 1e+21], "seebeck_coefficient_microvolt_per_K": {"300 K": [-731, -532, -336, -146], "600 K": [-779, -581, -382, -181], "900 K": [-791, -593, -394, -190]}, "seebeck_coefficient_with_scattering_by_density_of_states_microvolt_per_K": {"300 K": [-682, -484, -291, -131], "600 K": [-777, -579, -382, -191], "900 K": [-804, -605, -407, -208]}, "seebeck_coefficient_by_axis_microvolt_per_K": {"a": {"300 K": [-726, -528, -332, -146], "600 K": [-784, -585, -387, -187], "900 K": [-798, -600, -401, -198]}, "b": {"300 K": [-714, -516, -318, -124], "600 K": [-752, -554, -355, -150], "900 K": [-764, -565, -366, -160]}, "c": {"300 K": [-752, -554, -357, -164], "600 K": [-791, -592, -393, -190], "900 K": [-798, -599, -400, -195]}}, "conductivity_over_relaxation_time_1e18_per_ohm_m_s": {"300 K": [0.0059, 0.059, 0.58, 5.2], "600 K": [0.0045, 0.045, 0.45, 4.2], "900 K": [0.0037, 0.037, 0.37, 3.4]}, "conductivity_over_relaxation_time_by_axis_1e18_per_ohm_m_s": {"a": {"300 K": [0.0078, 0.078, 0.77, 6.8], "600 K": [0.006, 0.06, 0.6, 5.6], "900 K": [0.0051, 0.051, 0.5, 4.7]}, "b": {"300 K": [0.0047, 0.047, 0.46, 3.8], "600 K": [0.003, 0.03, 0.3, 2.6], "900 K": [0.0022, 0.021, 0.21, 1.9]}, "c": {"300 K": [0.0052, 0.052, 0.52, 5.1], "600 K": [0.0046, 0.046, 0.46, 4.4], "900 K": [0.0039, 0.039, 0.39, 3.7]}}, "fermi_level_above_the_conduction_band_bottom_eV": {"300 K": [-0.16, -0.1, -0.04, 0.04], "600 K": [-0.37, -0.25, -0.13, 0.0], "900 K": [-0.59, -0.42, -0.23, -0.04]}, "conductivity_mass_in_electron_masses": {"300 K": [4.8, 4.8, 4.8, 5.4], "600 K": [6.2, 6.2, 6.3, 6.7], "900 K": [7.6, 7.6, 7.7, 8.2]}, "seebeck_mass_in_electron_masses": {"300 K": [6.3, 6.3, 6.3, 5.9], "600 K": [4.6, 4.6, 4.5, 4.0], "900 K": [3.3, 3.3, 3.3, 2.9]}, "highest_power_factor_over_relaxation_time_1e10_W_per_m_K2_s": {"300 K": 12, "600 K": 14, "900 K": 12}, "doping_at_that_power_factor_per_cm3": {"300 K": 7e+20, "600 K": 9e+20, "900 K": 9e+20}, "seebeck_coefficient_at_that_power_factor_microvolt_per_K": {"300 K": -174, "600 K": -194, "900 K": -197}, "gap_of_these_bands_eV": 3.59}, "ground_state": {"method": "r²SCAN", "program": "dft", "energy_above_hull_meV_per_atom": 70, "magnetic_order": "none"}, "notes_on_the_results": {"notes": ["The bands have a gap of 3.59 eV, against a gap of 3.59 eV without spin–orbit coupling.", "Within 0.3 eV of their bottom, the conduction bands have minima at a point near k = (0.38, 0.5, 0) (2 valleys) and at the zone-boundary point k = (0.5, 0.5, 0) (one valley, 0.02 eV higher). Here k is in the reciprocal axes of the conventional cell. Valleys with a barrier of under 15 meV between them count as one. Where two bands cross, the interpolation can make the crossing look like a valley.", "The sums count the calculated bands' states within 1.2 eV of the band edges, with BoltzTraP2's limit on the Fermi function's argument (fd._FD_XMAX) set to 60. For the second set, our script finds the mean squared velocity at each energy in bins of 0.005 meV, on up to eight randomly shifted k-meshes.", "BoltzTraP2 interpolated the bands from 397 k-points that symmetry leaves distinct, and misses further points near the edges by about 1 meV. The crystal's lattice planes lie up to 9.6 Å apart, so each k-point near a band edge was put on a line of 12 across the zone, at right angles to those planes. As a check, the sums were repeated with lines of half as many, and with a Fourier series that is smoother from one line to the next, each time with other random shifts. That changes the given tables of Seebeck coefficients and conductivities by 5% or less, with a coefficient's size taken as at least 86 μV/K and at most 500.", "The remaining notes are on the crystal's structure and ground state.", "The crystal's relaxation began in space group P2/m with 28 atoms in the primitive cell, and ended within 0.03 Å of the higher symmetry of space group Pmna.", "Learned potentials relaxed some other structures of this formula and put them higher, and DFT didn't calculate them, so one may still be lower."]}, "run_times": {"this_property": ["r²SCAN+SOC single point with band energies, 2 runs (28 atoms, 24 k-points): 38 s (bands at 32 k-points) and 2.0 min (bands at 138 k-points) on 16 vCPUs (AMD EPYC).", "r²SCAN+SOC single point with band energies, 2 runs (28 atoms, 24 k-points): 3.6 min (bands at 137 k-points) and 5.8 min (bands at 136 k-points) on 16 vCPUs (Intel Xeon).", "BoltzTraP2, band interpolation and Boltzmann transport, 3 runs (28 atoms, 14 bands): from 13 s to 17 s (both of those: 397 irreducible k-points) on 4 vCPUs (AMD EPYC), summing to 44 s.", "BoltzTraP2, band interpolation and search for valleys (28 atoms, 14 bands, 130 irreducible k-points): 3 s on 4 vCPUs (AMD EPYC).", "Together these used 3.3 vCPU-hours."]}}